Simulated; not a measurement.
{"reaction": "[Cr(H₂O)₆]³⁺ + HPO₄²⁻ ⇌ [Cr(HPO₄)(H₂O)₅]⁺ + H₂O", "what": "Binding of HPO₄²⁻, to give Cr(III) with 1 × phosphate, at a net charge of +1", "ligand": {"name": "phosphate", "as_a_neutral_molecule": "H₃PO₄", "SMILES_without_its_movable_protons,_and_with_its_donors_numbered": "[O-:1]P([O-:2])([O-:3])=[O:4]"}, "about": "An equilibrium in water at 25 °C and infinite dilution, of the sort that decides what wet etches, cleans and polishes dissolve and keep in solution. A complex here has one central atom, and is given in its lowest form found, with whatever number of bound waters that has. Ions and ligands are crossed to fill series, so many of these species would really precipitate, polymerise or react further, or form too slowly to be seen, and none of that is considered.", "series": ["Binding of HPO₄²⁻, to give M(III) with 1 × phosphate, at a net charge of +1", "Binding of L, with a charge of −2, to give Cr(III) with 1 × L, at a net charge of +1", "Binding of HPO₄²⁻, to give Cr(III) with n × phosphate, at a net charge of +3 − 2n"], "method": {"solvent": "There are two models of the water, both inside a continuum. The fuller one gives each solute 12 explicit outer waters, beyond any that are bound to its centre. The other has no outer waters. The continuum has no hydrogen bonds, and hydrates small or highly charged ions too weakly, so without outer waters a reaction that neutralises charge is often too favourable by many powers of ten.", "structures": "The learned potential OrbMol-v2, with a cheap continuum and corrections from DFT, searched the number of bound waters, the donors, the protons' places, the shape and the conformation. The lowest forms were then relaxed in B3LYP-D4 by PySCF, in C-PCM water with SMD's radii, with def2-SVP on H to F, def2-TZVP on heavier atoms (less the main groups' f functions), and diffuse functions on N, chalcogens and halogens. They were ranked by their free energy in ωB97M-V, the main method, less 8 kJ/mol for each bound water, which is our estimate of its gain from outer waters. The lowest was given outer waters, as were any close second and any likely form with one or two more bound waters, which may last only among outer ones. The lowest of those was then taken, by that method and the potential's vibrations, or by DFT's own where those were in doubt. It's used in every method. The model with no outer waters uses the form from which that cluster was begun, which needn't be its own lowest. Except under its clusters, a species is described below as it is with no outer waters.", "outer_waters": "The learned potential searched about 250 arrangements of the outer waters on that form, and B3LYP-D4 relaxed the whole of the likeliest cluster in which the solute keeps its protons and ligands. Its vibrations are from one-sided differences of DFT's forces, less the potential's estimate of their anharmonic error. A solute X has the chemical potential of X(H₂O)₁₂, less that of (H₂O)₁₂ at a twelfth of the liquid's concentration. One minimum so stands for the liquid's many arrangements. Bound waters may come off as it relaxes, which leaves more than 12 outer ones, and those further ones are subtracted at water's own chemical potential. The solute's conformation isn't searched again among the waters, so it may keep an inner hydrogen bond that they would really open. A free ligand, or an ion with only water's ligands, usually has the mean of two or three independent searches. Any CCSD(T) value with outer waters is ωB97M-V's, plus what CCSD(T) changes in the reaction without them, in which each proton is for this counted as H₃O⁺ less H₂O. There is none if a species has another form among the waters.", "free_energies": "All methods share the terms for nuclear motion: a rigid rotor with B3LYP-D4's unscaled harmonic vibrations, from differences of its forces, with Grimme's free-rotor entropy for modes under about 100 cm⁻¹. Small imaginary wavenumbers, which waters' nearly free turns often give, count as real. The terms include the spin's multiplicity and the symmetry number, which for a complex and its clusters is that of its donors on the nearest ideal polyhedron, halved if it's chiral and its ligand isn't. A linear complex has the whole molecule's, if that is larger. Other forms, conformers and orbital degeneracy aren't counted. Solutes are at 1 mol/L, and water is the pure liquid.", "energies": "Final energies are single points by PySCF, in the def2-TZVPD basis with density fitting, in SMD's continuum of water at 25 °C, with SMD18's radii for Br and I and at least 2 Å for each metal. Elements past Kr have def2's scalar-relativistic core potentials, and there is no other relativity, no spin–orbit coupling and no counterpoise correction. The second continuum is C-PCM, with 1.2 times the van der Waals radii (1.32 Å for H, and at least 2.4 Å for metals) and no surface tensions. The values in a vacuum are on the same structures. There most ions with two or more negative charges don't bind their last electrons, which only the basis holds in. Open shells are unrestricted. Several fillings of the centre's open shell were tried where its levels lie close.", "water": "With outer waters, a water molecule's chemical potential is the step from (H₂O)₁₂ to (H₂O)₁₃, by the means of about 16 searches of each. Without them, it's that of one molecule in the continuum, at 55.34 mol/L.", "properties": "Charges, spins and Wiberg's bond orders are of ωB97M-V's orbitals in SMD, in intrinsic atomic orbitals that are built on the free atoms' Hartree–Fock orbitals. The frontier levels are that calculation's too, where the lowest empty one is often a diffuse state, and the dipole is about the centre of mass.", "tests": "Of 464 species that were searched again with twice the starts, 13 came out over 14 kJ/mol lower with outer waters, which is 2.5 powers of ten in a constant, and 13 as much higher. The largest fall was 25 kJ/mol. Of 925 searches of outer waters on ions that had several, 1 ended over 25 kJ/mol above their middle one, or the lower of two. Such a stray is left out, but wouldn't be noticed in a complex with a ligand, which nearly always has only one. In 189 reactions with no outer waters, ωB97M-V/def2-QZVPPD was 2.9 kJ/mol from the main method on average (4.2% of their free energies' mean size). In 189 reactions with no outer waters, ωB97M-V by Psi4 was 0.9 kJ/mol from the main method on average (1.3% of their free energies' mean size).", "runs": "The runs below include those on rival forms, whose warnings needn't apply to the forms that are used."}, "results": [{"model": "with 12 outer waters", "equation": "[Cr(H₂O)₆]³⁺ + HPO₄²⁻ ⇌ [Cr(HPO₄)(H₂O)₅]⁺ + H₂O", "known_error": "Against 553 binding constants that were measured, or follow from measured constants, ωB97M-V's values with 12 outer waters were 2.5 powers of ten off on average (50% of their mean size), with a mean error of +1.8. The other methods' average misses were: PBE0-D3(BJ) 3.3, r²SCAN-D4 2.9, CCSD(T) 2.5 (on 131). Between like-charged cases that differ only in the ion or the ligand, the 2741 changes were off by 67% of their measured mean size, and 92% of the 1754 of a power of ten or more had the right sign. Within one oxidation state, the 2708 changes were off by 67% of their measured mean size, and 92% of the 1736 of a power of ten or more had the right sign. The check of ωB97M-V, whose marks were 2 powers of ten, 50% and 85%, was missed. For the 270 with a ligand that we class, like this one, as binding by one donor, the mean error was +0.3, with a standard deviation of 1.9. For the 22 with this case's charges, the mean error was +1.6, with a standard deviation of 1.7. For the 16 with this ion, the mean error was +0.8, with a standard deviation of 3.0. For the 30 with this ligand, the mean error was −0.5, with a standard deviation of 2.0.", "scatter": "Independent searches of one solute's outer waters scatter by about 6 kJ/mol, which here is a standard deviation of about 1.3 in the value.", "log₁₀ K of binding": {"ωB97M-V": 9.6, "PBE0-D3(BJ)": 10.6, "r²SCAN-D4": 9.8}, "agreement": "The 3 methods agree in sign, and span 1.0, or 10% of ωB97M-V's value. They share the structures and the model of the water, whose errors aren't in that spread."}, {"model": "with no outer waters", "equation": "[Cr(H₂O)₆]³⁺ + HPO₄²⁻ ⇌ [Cr(HPO₄)(H₂O)₅]⁺ + H₂O", "known_error": "Against 553 binding constants that were measured, or follow from measured constants, ωB97M-V's values with no outer waters were 9.3 powers of ten off on average (185% of their mean size), with a mean error of +9.3. The other methods' average misses were: PBE0-D3(BJ) 10.0, r²SCAN-D4 10.1, LC-ωPBE-D3(BJ) 10.4, CCSD(T) 9.1 (on 188). Between like-charged cases that differ only in the ion or the ligand, the 2741 changes were off by 121% of their measured mean size, and 93% of the 1754 of a power of ten or more had the right sign. Within one oxidation state, the 2708 changes were off by 120% of their measured mean size, and 93% of the 1736 of a power of ten or more had the right sign. The check of ωB97M-V, whose marks were 2 powers of ten, 50% and 85%, was missed. For the 270 with a ligand that we class, like this one, as binding by one donor, the mean error was +6.9, with a standard deviation of 5.1. For the 22 with this case's charges, the mean error was +14.4, with a standard deviation of 6.3. For the 16 with this ion, the mean error was +14.1, with a standard deviation of 9.2. For the 30 with this ligand, the mean error was +6.5, with a standard deviation of 3.8.", "log₁₀ K of binding": {"ωB97M-V": 25.4, "PBE0-D3(BJ)": 27.3, "r²SCAN-D4": 27.9, "LC-ωPBE-D3(BJ)": 26.1}, "agreement": "The 4 methods agree in sign, and span 2.5, or 10% of ωB97M-V's value. They share the structures and the model of the water, whose errors aren't in that spread.", "in_another_continuum": {"ωB97M-V in C-PCM": 41.2}}], "free_energy's_parts_kJ_per_mol": {"ωB97M-V energy in a vacuum": -2605.3, "ωB97M-V SMD solvation": 2443.4, "B3LYP-D4 nuclear motion, with spin and symmetry": 16.6, "total with no outer waters": -145.3, "ωB97M-V change to the model with outer waters": 90.4, "total with 12 outer waters": -54.9}, "species": [{"species": "[Cr(H₂O)₆]³⁺", "spin": "quartet", "spins_tried": ["quartet"], "ωB97M-V_⟨S²⟩": 3.763, "coordination_number": 6, "shape": "octahedral", "bonds_to_the_centre": [{"donor": "H₂O", "B3LYP-D4_lengths_Å": [1.988, 1.991, 1.991, 1.993, 1.995, 1.996], "ωB97M-V_bond_orders": [0.37, 0.37, 0.37, 0.37, 0.36, 0.36]}], "ωB97M-V_charges_e": {"Cr": 1.64, "H₂O, on average": 0.23}, "ωB97M-V_spin_on_the_centre": 2.94, "most_positive_proton": {"on": "O", "ωB97M-V_charge_e": 0.457, "B3LYP-D4_bond_length_Å": 0.974}, "ωB97M-V_levels_eV": {"highest filled": -12.449, "lowest empty": -0.584}, "ωB97M-V_dipole_D": 4.31, "ωB97M-V_SMD_solvation_energy_kJ_per_mol": -1988.0, "B3LYP-D4_zero_point_energy_kJ_per_mol": 400.4, "symmetry_number": 24, "searched": {"relaxations by the learned potential": 264, "constitutions ranked by DFT": 5, "forms that DFT began to relax": 3}, "its_clusters_with_outer_waters": [{"hydrogen_bonds_given_to_the_outer_waters": 12, "hydrogen_bonds_taken_from_them": 3, "ωB97M-V_charge_on_them_e": 1.01, "B3LYP-D4_bonds_to_the_centre_Å": {"H₂O": [1.98, 1.987, 1.99, 2.017, 2.017, 2.024]}, "ωB97M-V_chemical_potential_less_that_with_no_outer_waters_kJ_per_mol": -96.3}, {"hydrogen_bonds_given_to_the_outer_waters": 12, "hydrogen_bonds_taken_from_them": 2, "ωB97M-V_charge_on_them_e": 1.02, "B3LYP-D4_bonds_to_the_centre_Å": {"H₂O": [1.986, 1.995, 1.997, 2.0, 2.007, 2.009]}, "ωB97M-V_chemical_potential_less_that_with_no_outer_waters_kJ_per_mol": -104.4}, {"hydrogen_bonds_given_to_the_outer_waters": 12, "hydrogen_bonds_taken_from_them": 2, "ωB97M-V_charge_on_them_e": 1.03, "B3LYP-D4_bonds_to_the_centre_Å": {"H₂O": [1.986, 1.988, 1.999, 2.001, 2.006, 2.012]}, "ωB97M-V_chemical_potential_less_that_with_no_outer_waters_kJ_per_mol": -103.5}]}, {"species": "HPO₄²⁻", "spin": "singlet", "the_ligands'_movable_protons_are_on": {"phosphoryl O": 1}, "most_positive_proton": {"on": "O", "ωB97M-V_charge_e": 0.405, "B3LYP-D4_bond_length_Å": 0.97}, "ωB97M-V_most_negative_donor's_charge_e": -1.22, "ωB97M-V_levels_eV": {"highest filled": -8.876, "lowest empty": 1.12}, "ωB97M-V_dipole_D": 5.08, "ωB97M-V_SMD_solvation_energy_kJ_per_mol": -1017.7, "B3LYP-D4_zero_point_energy_kJ_per_mol": 65.9, "symmetry_number": 1, "searched": {"relaxations by the learned potential": 176, "constitutions ranked by DFT": 1, "forms that DFT began to relax": 3}, "its_clusters_with_outer_waters": [{"hydrogen_bonds_given_to_the_outer_waters": 1, "hydrogen_bonds_taken_from_them": 10, "ωB97M-V_charge_on_them_e": -0.66, "ωB97M-V_chemical_potential_less_that_with_no_outer_waters_kJ_per_mol": -61.8}, {"hydrogen_bonds_given_to_the_outer_waters": 1, "hydrogen_bonds_taken_from_them": 8, "ωB97M-V_charge_on_them_e": -0.56, "ωB97M-V_chemical_potential_less_that_with_no_outer_waters_kJ_per_mol": -60.8}, {"hydrogen_bonds_given_to_the_outer_waters": 1, "hydrogen_bonds_taken_from_them": 10, "ωB97M-V_charge_on_them_e": -0.68, "ωB97M-V_chemical_potential_less_that_with_no_outer_waters_kJ_per_mol": -68.3}]}, {"species": "[Cr(HPO₄)(H₂O)₅]⁺", "spin": "quartet", "spins_tried": ["quartet"], "ωB97M-V_⟨S²⟩": 3.765, "coordination_number": 6, "shape": "octahedral", "opposite_each_other": ["H₂O and H₂O", "H₂O and H₂O", "H₂O and phosphoryl O of HPO₄"], "bonds_to_the_centre": [{"donor": "phosphoryl O of HPO₄", "B3LYP-D4_lengths_Å": [1.901], "ωB97M-V_bond_orders": [0.56]}, {"donor": "H₂O", "B3LYP-D4_lengths_Å": [2.001, 2.002, 2.021, 2.035, 2.039], "ωB97M-V_bond_orders": [0.38, 0.38, 0.33, 0.32, 0.29]}], "ωB97M-V_charges_e": {"Cr": 1.57, "HPO₄": -1.38, "H₂O, on average": 0.16}, "ωB97M-V_spin_on_the_centre": 2.92, "the_ligands'_movable_protons_are_on": {"phosphoryl O": 1}, "most_positive_proton": {"on": "O", "ωB97M-V_charge_e": 0.45, "B3LYP-D4_bond_length_Å": 0.973}, "ωB97M-V_levels_eV": {"highest filled": -10.07, "lowest empty": 0.087}, "ωB97M-V_dipole_D": 26.4, "ωB97M-V_SMD_solvation_energy_kJ_per_mol": -531.4, "B3LYP-D4_zero_point_energy_kJ_per_mol": 404.7, "symmetry_number": 4, "searched": {"relaxations by the learned potential": 660, "constitutions ranked by DFT": 50, "forms that DFT began to relax": 9}, "other_forms": [{"form": "[Cr(H₂PO₄)(OH)(H₂O)₄]⁺", "spin": "quartet", "shape": "octahedral", "donors": {"phosphoryl O of H₂PO₄": 1, "OH": 1, "H₂O": 4}, "the_ligands'_movable_protons_are_on": {"phosphoryl O": 2}, "free_energy_above_it_with_no_outer_waters_kJ_per_mol": {"ωB97M-V": -4.0, "PBE0-D3(BJ)": -2.0, "r²SCAN-D4": -2.5, "LC-ωPBE-D3(BJ)": -1.9}}, {"form": "[Cr(HPO₄)(H₂O)₄]⁺", "spin": "quartet", "shape": "octahedral", "donors": {"phosphoryl O of HPO₄": 2, "H₂O": 4}, "the_ligands'_movable_protons_are_on": {"phosphoryl O": 1}, "free_energy_above_it_with_no_outer_waters_kJ_per_mol": {"ωB97M-V": 1.4, "PBE0-D3(BJ)": 9.6, "r²SCAN-D4": 7.2, "LC-ωPBE-D3(BJ)": 5.8}}], "B3LYP-D4_harmonic_wavenumbers_cm⁻¹": "9i 62 85 106 118 150 154 165 168 179 188 211 225 237 256 287 296 370 384 397 399 415 425 439 452 466 469 480 486 510 540 592 693 703 713 748 773 840 918 982 1028 1037 1067 1128 1582 1583 1585 1597 1606 2732 2810 3717 3719 3722 3753 3759 3766 3793 3795 3795", "B3LYP-D4_atoms_Å": "Cr 0.000 0.000 0.000; O 0.179 2.859 3.303; P 0.883 1.960 2.177; O -0.285 1.194 1.452; O 1.808 0.938 2.810; O 1.524 2.923 1.202; O -1.349 -1.283 0.786; O 1.529 -0.853 0.972; O 1.220 1.344 -0.842; O -1.525 0.832 -1.060; O 0.291 -1.334 -1.514; H -0.165 2.352 4.058; H -1.475 -1.227 1.750; H -1.248 -2.226 0.570; H 1.759 -0.281 1.789; H 1.370 -1.761 1.284; H 2.052 1.000 -1.210; H 1.457 2.075 -0.173; H -1.282 1.310 -1.872; H -2.270 0.250 -1.292; H 1.190 -1.688 -1.629; H -0.022 -1.079 -2.400", "forms_compared_with_outer_waters": {"about": "Each is from its own search, and as DFT left it. Their free energies are by ωB97M-V and the learned potential's vibrations, and are unsure by about 10 kJ/mol. ", "forms": [{"form": "[Cr(HPO₄)(H₂O)₅]⁺", "spin": "quartet", "shape": "octahedral", "donors": {"phosphoryl O of HPO₄": 1, "H₂O": 5}, "the_ligands'_movable_protons_are_on": {"phosphoryl O": 1}, "free_energy_kJ_per_mol": 0}, {"form": "[Cr(H₂PO₄)(OH)(H₂O)₄]⁺", "spin": "quartet", "shape": "octahedral", "donors": {"phosphoryl O of H₂PO₄": 1, "OH": 1, "H₂O": 4}, "the_ligands'_movable_protons_are_on": {"phosphoryl O": 2}, "free_energy_kJ_per_mol": 38}]}, "its_clusters_with_outer_waters": [{"hydrogen_bonds_given_to_the_outer_waters": 8, "hydrogen_bonds_taken_from_them": 4, "ωB97M-V_charge_on_them_e": 0.5, "B3LYP-D4_bonds_to_the_centre_Å": {"phosphoryl O of HPO₄": [1.947], "H₂O": [1.991, 1.997, 2.002, 2.019, 2.023]}, "ωB97M-V_chemical_potential_less_that_with_no_outer_waters_kJ_per_mol": -83.7}], "the_first_cluster's_B3LYP-D4_atoms_Å": "Cr 0.000 0.000 0.000; O 0.254 2.733 3.464; P 0.934 1.830 2.355; O -0.232 1.151 1.554; O 1.783 0.731 2.996; O 1.716 2.758 1.446; O -1.431 -1.270 0.591; O 1.382 -1.039 1.000; O 1.442 1.223 -0.708; O -1.367 0.996 -1.051; O 0.283 -1.202 -1.602; H -0.316 2.244 4.143; H -1.513 -1.435 1.576; H -1.370 -2.167 0.173; H 1.595 -0.647 1.881; H 1.362 -2.036 1.028; H 2.319 0.753 -0.814; H 1.623 1.940 -0.035; H -1.129 1.932 -1.337; H -2.272 1.044 -0.621; H 1.183 -1.670 -1.659; H 0.121 -0.781 -2.462; O 3.792 -0.045 -0.730; H 4.033 0.088 0.227; H 4.521 0.333 -1.245; O -2.718 0.910 2.699; H -1.827 1.064 2.300; H -2.694 -0.046 2.906; O 2.593 -2.401 -1.573; H 2.412 -2.966 -0.794; H 3.138 -1.652 -1.233; O 1.376 -3.652 0.676; H 1.564 -4.302 1.369; H 0.471 -3.852 0.339; O -1.295 1.416 5.120; H -0.790 0.572 5.139; H -1.988 1.264 4.442; O -0.820 3.450 -1.822; H -0.171 3.438 -2.542; H -0.380 3.949 -1.083; O -1.763 -1.699 3.175; H -2.047 -2.592 3.421; H -0.982 -1.482 3.746; O 0.296 4.736 0.279; H 0.904 5.455 0.050; H 0.853 4.053 0.736; O 4.288 0.426 1.895; H 3.412 0.550 2.339; H 4.709 -0.308 2.367; O 0.317 -0.807 4.662; H 0.853 -1.338 5.269; H 0.950 -0.295 4.090; O -3.735 1.169 0.147; H -4.308 0.420 -0.077; H -3.500 1.042 1.100; O -1.157 -3.778 -0.409; H -1.124 -3.834 -1.378; H -1.822 -4.429 -0.136"}], "run_times": ["a search by a learned potential (OrbMol-v2, with a cheap continuum), with single points by B3LYP-D4 in C-PCM water in PySCF, 3 runs (3 to 19 atoms): 18 to 192 s each on 8 vCPUs (AMD EPYC).", "relaxation of the likeliest forms by B3LYP-D4 in C-PCM water, in PySCF (19 atoms): 407 s on 8 vCPUs (AMD EPYC).", "a search by a learned potential (OrbMol-v2, with a cheap continuum), with single points and forces by B3LYP-D4 in C-PCM water in PySCF (19 atoms): 285 s on 8 vCPUs (AMD EPYC).", "relaxation of the likeliest forms by B3LYP-D4 in C-PCM water, in PySCF, 2 runs (3 to 6 atoms): 17 to 89 s each on 4 vCPUs (AMD EPYC, Intel Xeon).", "vibrations by B3LYP-D4 in C-PCM water, in PySCF, 2 runs (3 to 6 atoms): 5 to 32 s each on 4 vCPUs (AMD EPYC).", "def2-TZVPD single points in PySCF, in four functionals in SMD water, and in ωB97M-V also in C-PCM and a vacuum, 9 runs (3 to 22 atoms): 11 to 1,223 s each on 4 vCPUs (AMD EPYC, Intel Xeon).", "vibrations by B3LYP-D4 in C-PCM water, in PySCF, 4 runs (19 to 22 atoms): 349 to 913 s each on 16 vCPUs (AMD EPYC, Intel Xeon).", "a search of outer waters by a learned potential (OrbMol-v2, with a cheap continuum), 8 runs (42 to 58 atoms): 477 to 1,353 s each on 32 vCPUs (AMD EPYC, Intel Xeon).", "relaxation with outer waters by B3LYP-D4 in C-PCM water, in PySCF, 6 runs (42 to 55 atoms): 444 to 1,339 s each on 16 vCPUs (AMD EPYC, Intel Xeon).", "vibrations with outer waters by B3LYP-D4 in C-PCM water, in PySCF, 16 runs (42 to 58 atoms): 1,220 to 2,691 s each on 32 vCPUs (AMD EPYC, Intel Xeon).", "def2-TZVPD single points in PySCF, in three functionals in SMD water, 6 runs (42 to 55 atoms): 458 to 2,023 s each on 16 vCPUs (AMD EPYC, Intel Xeon).", "a search by a learned potential (OrbMol-v2, with a cheap continuum), with single points by B3LYP-D4 in C-PCM water in PySCF (22 atoms): 262 s on 16 vCPUs (AMD EPYC).", "relaxation of the likeliest forms by B3LYP-D4 in C-PCM water, in PySCF (22 atoms): 936 s on 16 vCPUs (Intel Xeon).", "a search by a learned potential (OrbMol-v2, with a cheap continuum), with single points and forces by B3LYP-D4 in C-PCM water in PySCF, 2 runs (22 to 25 atoms): 488 to 500 s each on 16 vCPUs (AMD EPYC, Intel Xeon).", "relaxation with outer waters by B3LYP-D4 in C-PCM water, in PySCF, 2 runs (58 atoms): 1,461 to 1,609 s each on 32 vCPUs (AMD EPYC).", "def2-TZVPD single points in PySCF, in three functionals in SMD water, 2 runs (58 atoms): 1,096 to 1,318 s each on 32 vCPUs (AMD EPYC, Intel Xeon)."]}